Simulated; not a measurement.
{"material": "amorphous Si₆₇Y₃₃ oxide", "family": "silicate glasses and oxynitrides", "design": {"base": "Si", "second": "Y", "second_percent": 33, "third": null, "third_percent": 0, "fourth": null, "fourth_percent": 0, "nitrogen": 0}, "nominal_atomic_percent": {"O": 64.73, "Si": 23.63, "Y": 11.64}, "method": "One cell of this glass, which learned potentials quenched from the melt and DFT then relaxed. One cell's values scatter about the glass's. Springs kept the hot anions from pairing. So fast a quench leaves more disorder than a real glass has, and the composition may really crystallise or unmix. VASP then calculated the cells in r²SCAN+rVV10 at one k-point, without spin. A cell counts as relaxed if no force is over 0.15 eV/Å. A learned potential proposes how the ions follow a strain or a field, and directions in which it slides are pinned. That can leave one cell's modulus a fifth too high. The moduli are Voigt's averages, an upper bound. Neighbours are counted within 1.32 times the cation's usual distance to its three nearest anions, and their means are over the cations. The mean bond length averages each kind of bond's median. The formation energy is from the elements' crystals and molecules, whose runs had their own cutoff and k-meshes, with no correction. The electrons' responses are plain r²SCAN's. The spectrum is of independent electrons on a finer mesh, with the empty bands raised by HSE06's shift. Tauc's line is fitted where α is 30,000 to 200,000 per cm, and no gap is given where it ends well below the cells' lowest transitions. The index is at 633 nm, from ε∞ in a finite field, with that spectrum's dispersion.", "check_against_measurements": {"summary": "Against measurements on dense films and bulk glasses of oxides and oxynitrides, this method's mean error, and its root-mean-square error in a change, were: density 1% low and 5% (45 cases); Young's modulus 18% low and 21% (29 cases); index 1% high and 3% (34 cases); dielectric constant κ 3% low and 37% (76 cases); Tauc gap 13% low and 23% (31 cases, and 1 with no value). Over amorphous materials of all sorts, they were 1% high and 2% for 50 bond lengths, and 1% high and 13% for 53 coordination numbers. No formation energy or thermal conductivity was compared.", "properties": {"density": {"bar": "met", "least_change_taken_as_resolved": "12%"}, "Young's modulus": {"bar": "missed, with an error in a change of 21% (23% among films), against a bar of 11% and 64% for predicting no change", "least_change_taken_as_resolved": "26%"}, "refractive index": {"bar": "missed, with an error in a change of 4.1% among films, against a bar of 3.5% and 19% for predicting no change", "least_change_taken_as_resolved": "7%"}, "dielectric constant κ": {"bar": "missed, with an error in a change of 37% (45% among films), against a bar of 15% and 90% for predicting no change", "least_change_taken_as_resolved": "45%"}, "Tauc gap": {"bar": "missed, with an error in a change of 23%, against a bar of 9% and 39% for predicting no change", "least_change_taken_as_resolved": "26%"}, "mean bond length": {"bar": "missed, with an error in a change of 2.7% among films, against a bar of 2% and 22% for predicting no change", "least_change_taken_as_resolved": "4%"}, "mean coordination number": {"bar": "missed, with an error in a change of 13% (15% among films), against a bar of 10% and 69% for predicting no change", "least_change_taken_as_resolved": "17%"}}}, "atoms_in_the_cell": {"O": 66, "Si": 24, "Y": 12}, "density_g_per_cm3": 3.423, "youngs_modulus_gpa": 92.937, "mean_coordination": 4.861, "mean_bond_length_angstrom": 1.941, "formation_energy_ev_per_atom": -3.263, "bulk_modulus_gpa": 71.184, "shear_modulus_gpa": 36.236, "failures": [], "structure_from_the_learned_potential": {"cubic_cell_side_angstrom": 11.078, "positions_angstrom": {"O": [[8.92, 2.209, 2.387], [9.959, 4.361, 3.103], [0.679, 7.526, 4.626], [7.361, 8.977, 4.648], [10.21, 5.226, 0.111], [1.037, 6.905, 7.426], [5.412, 3.267, 0.076], [6.32, 7.126, 3.153], [0.218, 1.947, 3.707], [11.055, 10.63, 6.669], [5.057, 2.597, 8.235], [0.475, 4.246, 8.853], [7.418, 1.255, 0.636], [1.582, 6.308, 10.41], [7.785, 5.954, 1.336], [2.507, 8.43, 9.007], [6.589, 0.405, 8.772], [9.093, 6.345, 4.507], [7.883, 3.007, 7.636], [5.309, 0.252, 4.993], [6.461, 5.689, 5.544], [1.732, 0.275, 0.196], [5.248, 10.408, 2.337], [4.32, 0.787, 0.576], [2.298, 4.256, 3.455], [0.794, 8.752, 2.269], [7.455, 9.202, 7.731], [2.367, 0.666, 6.07], [0.226, 2.702, 1.327], [9.88, 11.004, 1.216], [2.998, 1.056, 2.884], [1.075, 10.223, 4.348], [9.86, 9.321, 3.935], [4.503, 4.81, 6.899], [0.146, 1.862, 7.873], [4.994, 9.554, 6.719], [2.589, 6.581, 2.34], [8.315, 8.427, 2.117], [3.606, 7.094, 7.07], [8.741, 6.964, 10.222], [5.298, 8.97, 9.324], [3.239, 8.961, 3.188], [6.134, 8.05, 0.705], [2.592, 3.04, 7.69], [9.552, 6.426, 7.229], [2.656, 8.49, 0.537], [0.783, 3.819, 6.149], [7.949, 10.905, 2.901], [3.212, 4.544, 0.966], [7.97, 9.888, 10.267], [7.88, 4.163, 10.695], [4.573, 6.737, 4.816], [2.158, 9.178, 6.522], [6.993, 2.301, 5.114], [5.484, 1.926, 2.9], [3.51, 0.362, 9.204], [6.018, 7.198, 7.336], [8.972, 3.927, 5.411], [7.225, 4.658, 3.474], [3.876, 4.606, 9.452], [4.841, 4.972, 2.938], [9.237, 0.116, 8.406], [4.336, 2.551, 5.313], [0.23, 8.405, 10.232], [9.252, 1.399, 6.101], [2.791, 2.584, 10.588]], "Si": [[8.213, 2.666, 6.127], [1.416, 10.469, 5.948], [3.943, 3.748, 10.822], [5.547, 1.785, 4.605], [1.805, 7.905, 10.353], [10.189, 0.774, 7.259], [5.829, 5.808, 4.007], [2.313, 7.887, 7.494], [8.638, 5.559, 11.048], [3.007, 0.916, 10.59], [0.952, 3.267, 7.664], [7.834, 10.453, 8.751], [8.552, 0.741, 1.685], [0.319, 8.836, 3.866], [2.418, 8.169, 2.118], [10.445, 2.859, 2.678], [7.063, 7.365, 1.746], [8.726, 4.845, 4.097], [4.886, 6.311, 6.411], [3.241, 5.123, 2.536], [4.451, 0.72, 2.242], [5.788, 8.754, 7.859], [8.333, 9.44, 3.475], [4.011, 3.8, 8.019]], "Y": [[4.356, 0.617, 7.232], [11.054, 5.877, 5.748], [2.224, 2.56, 4.756], [5.042, 9.235, 4.341], [5.77, 10.025, 11.067], [9.576, 8.947, 0.222], [6.904, 3.393, 1.64], [6.907, 2.513, 9.425], [7.966, 7.314, 6.186], [1.015, 4.237, 11.033], [0.97, 0.408, 2.132], [10.677, 6.417, 9.082]]}}, "structure_relaxed_by_dft": {"cubic_cell_side_angstrom": 11.07, "positions_angstrom": {"O": [[8.918, 2.223, 2.374], [9.959, 4.374, 3.101], [0.684, 7.517, 4.606], [7.345, 8.984, 4.654], [10.203, 5.22, 0.12], [1.05, 6.892, 7.407], [5.407, 3.254, 0.081], [6.316, 7.116, 3.16], [0.211, 1.95, 3.714], [11.048, 10.602, 6.665], [5.062, 2.593, 8.224], [0.466, 4.241, 8.845], [7.406, 1.254, 0.628], [1.595, 6.298, 10.391], [7.781, 5.955, 1.34], [2.505, 8.434, 8.987], [6.581, 0.398, 8.772], [9.075, 6.352, 4.502], [7.904, 3.014, 7.642], [5.278, 0.272, 4.99], [6.439, 5.666, 5.55], [1.724, 0.263, 0.198], [5.255, 10.397, 2.351], [4.314, 0.775, 0.585], [2.269, 4.268, 3.454], [0.784, 8.742, 2.249], [7.452, 9.19, 7.734], [2.365, 0.672, 6.066], [0.243, 2.708, 1.334], [9.874, 11.005, 1.218], [2.997, 1.06, 2.887], [1.07, 10.22, 4.335], [9.851, 9.318, 3.929], [4.465, 4.808, 6.895], [0.146, 1.849, 7.875], [5.001, 9.55, 6.722], [2.587, 6.583, 2.324], [8.294, 8.439, 2.117], [3.63, 7.109, 7.064], [8.734, 6.961, 10.209], [5.293, 8.944, 9.326], [3.223, 8.972, 3.18], [6.107, 8.037, 0.715], [2.587, 3.017, 7.709], [9.558, 6.424, 7.21], [2.666, 8.487, 0.526], [0.791, 3.811, 6.146], [7.947, 10.916, 2.907], [3.204, 4.534, 0.971], [7.964, 9.869, 10.273], [7.872, 4.161, 10.69], [4.561, 6.723, 4.807], [2.17, 9.171, 6.497], [6.99, 2.299, 5.124], [5.491, 1.927, 2.896], [3.521, 0.342, 9.208], [6.025, 7.183, 7.331], [8.973, 3.926, 5.401], [7.213, 4.655, 3.475], [3.869, 4.599, 9.449], [4.829, 4.963, 2.928], [9.235, 0.104, 8.407], [4.331, 2.598, 5.283], [0.233, 8.388, 10.216], [9.254, 1.392, 6.095], [2.793, 2.571, 10.585]], "Si": [[8.22, 2.666, 6.126], [1.418, 10.462, 5.934], [3.941, 3.742, 10.821], [5.542, 1.805, 4.602], [1.813, 7.897, 10.334], [10.184, 0.76, 7.256], [5.818, 5.793, 4.002], [2.323, 7.881, 7.475], [8.631, 5.559, 11.043], [3.004, 0.904, 10.589], [0.951, 3.255, 7.662], [7.829, 10.439, 8.756], [8.543, 0.752, 1.68], [0.316, 8.829, 3.85], [2.414, 8.17, 2.105], [10.439, 2.869, 2.68], [7.053, 7.364, 1.752], [8.718, 4.849, 4.09], [4.894, 6.295, 6.403], [3.228, 5.121, 2.534], [4.455, 0.721, 2.251], [5.785, 8.735, 7.86], [8.319, 9.446, 3.478], [4.003, 3.789, 8.017]], "Y": [[4.356, 0.61, 7.24], [11.058, 5.864, 5.729], [2.218, 2.561, 4.747], [5.024, 9.236, 4.352], [5.753, 10.009, 11.066], [9.595, 8.952, 0.228], [6.899, 3.406, 1.633], [6.913, 2.51, 9.424], [7.969, 7.317, 6.185], [1.013, 4.234, 11.019], [0.965, 0.42, 2.135], [10.669, 6.402, 9.062]]}}, "run_times": ["melt and quench on the learned potential PET-MAD-S 1.6 (with VASP's single points, to correct its pressure), 6 runs (102 atoms): 3,666 to 7,228 s each on 4 vCPUs (AMD EPYC, Intel Xeon).", "r²SCAN+rVV10 relaxation in VASP, 6 runs (102 atoms): 279 to 2,048 s each on 16 vCPUs (AMD EPYC, Intel Xeon).", "r²SCAN response to a field in VASP, 4 runs (102 atoms): 896 to 1,728 s each on 16 vCPUs (AMD EPYC, Intel Xeon).", "r²SCAN+rVV10 force constants in VASP, 4 runs (102 atoms): 559 to 713 s each on 16 vCPUs (AMD EPYC).", "r²SCAN+rVV10 elastic constants in VASP, 6 runs (102 atoms): 718 to 1,367 s each on 16 vCPUs (AMD EPYC).", "HSE06 levels in VASP, 4 runs (102 atoms): 172 to 296 s each on 16 vCPUs (AMD EPYC, Intel Xeon).", "r²SCAN optical spectrum in VASP, 4 runs (102 atoms): 664 to 1,280 s each on 16 vCPUs (AMD EPYC).", "r²SCAN response to a field in VASP (again, by damped steps, as the Born charges had missed their sum rule), 2 runs (102 atoms): 2,403 to 3,397 s each on 16 vCPUs (AMD EPYC)."]}